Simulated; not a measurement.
{"formula": "NiAuGa4", "space_group": "P4/mmm", "property": "optical response and colour of a metal", "method": {"name": "r²SCAN", "program": "dft", "known_error": "In our tests on 21 metals, its reflectance near 633 nm missed the measured one by 4 percentage points in the median, but by 19 to 28 in copper, TiN and AuAl₂, and in an earlier test by 38 in VN."}, "notes": ["The spectrum is that of independent particles, without local fields or spin–orbit coupling. The free electrons' damping isn't calculated, but taken as 0.1 eV. The transitions between bands are smeared by 0.1 eV, and their lifetimes, which would smooth peaks and dips, are left out.", "A reflectance is a flat surface's at normal incidence, and the colour is that of its mirror reflection in daylight. They and ε are means over polarisations. The film is free-standing and has that mean ε, and the sunlight is AM1.5G. The sphere is far smaller than the wavelength, and a value for a range is a mean over photon energy. The dip is the lowest clear local minimum from 390 to 750 nm, and its place is only rough.", "The lowest plasmon is taken as the first energy at which ε₁ rises through zero with an ε₂ under 2, or under 5 if that zero is sharp. The strongest peak of energy loss can lie far higher. Over 8 eV ε₁ often grazes zero, so the plasmon can be many eV wide, and another zero could have counted. Its energy hasn't been tested against measurement."], "values": {"unscreened_plasma_energy_of_free_electrons_eV": 7.14, "least_unscreened_plasma_energy_over_polarisations_eV": 6.11, "polarisation_of_plasmon_and_onset": "across c", "lowest_plasmon_eV": 14.79, "interband_onset_eV": null, "reflectance_percent": {"450 nm": 60, "550 nm": 53, "633 nm": 56, "650 nm": 58}, "permittivity_at_633_nm": {"ε1": -5.0, "ε2": 15}, "dip_in_reflectance": {"wavelength_nm": 520, "reflectance_percent": 51}, "interband_ε2": {"0.5 eV": 49, "0.75 eV": 49, "1 eV": 36, "1.25 eV": 23, "1.5 eV": 14, "2 eV": 15, "3 eV": 18, "5 eV": 6.3}, "plasmonic_quality_−ε1/ε2_at_633_nm": 0.33, "colour_CIELAB": {"L*": 78, "a*": 5, "b*": -5, "C*": 7}, "sunlight_absorbed_by_an_opaque_piece_percent": 29, "daylight_through_a_10_nm_film_percent": 26, "width_of_hyperbolic_range_eV": 0.0, "absorption_of_a_small_sphere_in_water_um2_per_um3": {"400 to 700 nm": 14, "700 to 1350 nm": 3.8}, "mean_interband_ε2_from_800_to_2500_nm": 34}, "structure": {"cell": {"a": 4.008, "c": 6.237}, "sites": [["Ni", "1a", 0, 0, 0], ["Au", "1d", 0.5, 0.5, 0.5], ["Ga", "4i", 0, 0.5, 0.2188]], "relaxed_in": "r²SCAN", "starting_structure": "a calculated one from the Alexandria database"}, "ground_state": {"method": "r²SCAN", "program": "dft", "energy_above_hull_meV_per_atom": 9, "magnetic_order": "none"}, "notes_on_the_results": {"notes": ["The free electrons' plasma energy is 7.14 eV (7.6 across c and 6.1 along c). The plasmon is given for light polarised across c, where the crystal conducts best. That polarisation's ε₁ first rises through zero at 2.37 eV, but with an ε₂ of 15 that is too damped to count as a plasmon. The lowest zero that is sharp, or has little loss, is the plasmon at 14.79 eV.", "Up to 8 eV, the mean ε₂ of the transitions between bands has a local peak of 22 at 2.6 eV. For light polarised across c, the ε₂ of the transitions between bands is already over 1 at 0.3 eV, the lowest energy that is looked at, so no onset is given. A clear window, in which it stays under 1 just above the plasmon, is looked for only where the plasmon lies under 5 eV.", "At 633 nm, depending on the polarisation, it reflects 55% across c and 59% along c, a contrast of 5 points by the unrounded values.", "Between 0.5 and 5 eV, a small sphere of it in water absorbs with its most prominent peak at 2.28 eV, where its cross-section for each volume is 15 μm² per μm³ and ε is −1.4 + 14i for the polarisation that absorbs most. By 5 eV that cross-section has risen further, to 86. The sphere's plasmon needs ε₁ near −3.5 and a small ε₂.", "From 2.37 eV to 2.57 eV, ε₁ is negative for one polarisation and positive for another. But to count as hyperbolic it has to be larger in size than ε₂ in both, and no such range is 0.05 eV wide. Within that stretch it comes nearest at 2.46 eV, where ε is 1.0 + 17i across c and −1.4 + 22i along c."]}, "run_times": {"this_property": ["r²SCAN single point with independent-particle optics (6 atoms, 576 k-points, 36 empty bands, k·p interpolation between the k-points): 3.3 min on 4 vCPUs (AMD EPYC)."]}}